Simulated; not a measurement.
{"formula": "Ba2Pd4PtSn3", "space_group": "P-4m2", "property": "electric field gradients and quadrupole couplings", "method": {"name": "r²SCAN", "program": "our DFT code", "known_error": "These runs use's own PAW data, which differ from the ground state's."}, "notes": ["The gradients are for atoms at rest. Vzz is the tensor's principal value of largest size. A coupling is the size of eQVzz/h, for the isotope's tabulated quadrupole moment Q (Stone, IAEA, INDC(NDS)-0833, 2021). A site's number counts its element's sites in the structure's order.", "Spin–orbit coupling is left out, which can move the gradients at and beside Pt and Sn. In our tests it moved some heavy elements' by next to nothing, and Bi's in Bi₂Se₃ by over half.", "We haven't compared a gradient at Pt with measurement, so the known error doesn't cover it."], "caution": "Some of these results are doubtful; see the notes after them.", "values": {"sites": {"Ba": {"Vzz_1e21_V_per_m2": -0.61, "asymmetry": 0.51, "isotope": "137Ba", "quadrupole_coupling_size_MHz": 3.47, "highest_NQR_line_MHz": 1.81}, "Pd1": {"Vzz_1e21_V_per_m2": 3.75, "asymmetry": 0.0, "isotope": "105Pd", "quadrupole_coupling_size_MHz": 59.9, "highest_NQR_line_MHz": 18.0}, "Pd2": {"Vzz_1e21_V_per_m2": 4.06, "asymmetry": 0.0, "isotope": "105Pd", "quadrupole_coupling_size_MHz": 64.8, "highest_NQR_line_MHz": 19.4}, "Pd3": {"Vzz_1e21_V_per_m2": 4.03, "asymmetry": 0.04, "isotope": "105Pd", "quadrupole_coupling_size_MHz": 64.3, "highest_NQR_line_MHz": 19.3}, "Pt": {"Vzz_1e21_V_per_m2": 1.88, "asymmetry": 0.0, "Vzz_axis": "along c"}, "Sn1": {"Vzz_1e21_V_per_m2": -15.2, "asymmetry": 0.0}, "Sn2": {"Vzz_1e21_V_per_m2": -2.76, "asymmetry": 0.42}}}, "structure": {"cell": {"a": 4.624, "c": 11.029}, "sites": [["Ba", "2g", 0, 0.5, 0.2603], ["Pd", "1a", 0, 0, 0], ["Pd", "1b", 0.5, 0.5, 0], ["Pd", "2g", 0, 0.5, 0.634], ["Pt", "1c", 0.5, 0.5, 0.5], ["Sn", "1d", 0, 0, 0.5], ["Sn", "2g", 0, 0.5, 0.879]], "relaxed_in": "r²SCAN", "starting_structure": "a calculated one from the Alexandria database"}, "ground_state": {"method": "r²SCAN", "program": "our DFT code", "energy_above_hull_meV_per_atom": 96, "magnetic_order": "none"}, "notes_on_the_results": {"notes": ["By Löwdin's projections in our DFT code, Pt's d orbitals hold 9.16 electrons, and dxy + dx²−y² − (dxz + dyz)/2 − dz² is −0.09, with z along the axis of Vzz. These counts move charge from anions to cations, so they compare only between sites with like neighbours, and to about 0.03 electron. A positive imbalance makes Vzz more positive, but uneven p orbitals, which aren't counted, often outweigh it.", "The gradient at Pd1, Pd2, Pd3 and Pt is what is left of large parts that cancel. In our repeats of gradients over 0.3 × 10²¹ V/m² that passed our other checks, our DFT code's and VASP's sizes differed by over a quarter at 3 of 36 sites of Pd.", "At Ba, Pd1, Pd2, Pd3, Sn1 and Sn2, a coarser mesh of k-points may change the gradient by up to a quarter, or by 0.04 × 10²¹ V/m² where it is small."]}, "run_times": {"this_property": ["Our DFT code, r²SCAN single point with electric field gradients (10 atoms, 1,620 k-points): 1.8 min on 4 vCPUs (Intel Xeon).", "Our DFT code, r²SCAN single point with electric field gradients on a coarser k-mesh as a check (10 atoms, 784 k-points): 1.7 min on 4 vCPUs (Intel Xeon).", "Our DFT code, r²SCAN single point (10 atoms, 384 k-points): 37 s on 4 vCPUs (AMD EPYC).", "Together these used 16 vCPU-minutes."]}}